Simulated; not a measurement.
{"formula": "BaAuSn3", "space_group": "I4mm", "property": "surface energy and work function", "of": {"face": "(0 0 1)", "terminations": ["Ba, with Sn at 1.11 Å beneath it as cut", "Au, with 2 Sn at 1.19 Å beneath it as cut"]}, "method": {"name": "r²SCAN on a slab", "program": "dft", "known_error": "In our r²SCAN tests, work functions were 0.2 eV too low on average and up to 0.7 (37 faces of 16 crystals), and five elements' mean surface energies within 21% of measurement; compounds' are untested."}, "notes": ["The surface stress is rough: in our test on one face of a metal, it went from 0.8 to 1.9 N/m with the mesh and the thickness.", "The cut breaks 15.6 Ba–Au (3.93 Å), 15.6 Ba–Sn (3.79 Å) and 3.9 Au–Sn (2.73 Å) bonds per nm², for the two new faces together.", "The slab's two sides differ, so its energy and stress are their means, and any pair of numbers is in the order of the terminations.", "The slab is bare and stoichiometric. A learned potential (PET-OMat) chose its cut and starting positions, from which r²SCAN relaxed it, with its middle held. A reconstruction may have been missed, and no other thickness was tried.", "The values leave out spin–orbit coupling."], "values": {"mean_surface_energy_J_per_m2": 0.64, "work_function_eV": [2.02, 4.48], "mean_tensile_surface_stress_averaged_over_directions_N_per_m": -0.4, "outer_atoms_move_out_from_slab_middle_A": [{"Ba": -0.3}, {"Au": -0.28}]}, "structure": {"cell": {"a": 5.058, "c": 11.175}, "sites": [["Ba", "2a", 0, 0, 0], ["Au", "2a", 0, 0, 0.3547], ["Sn", "2a", 0, 0, 0.5992], ["Sn", "4b", 0, 0.5, 0.2479]], "relaxed_in": "r²SCAN", "starting_structure": "a measured one from the Crystallography Open Database", "slab": {"atoms": 15, "thickness_A": 16.8, "surface_cell": {"a": 5.06, "b": 5.06, "gamma": 90.0}}}, "ground_state": {"method": "r²SCAN", "program": "dft", "energy_above_hull_meV_per_atom": 0, "magnetic_order": "none"}, "notes_on_the_results": {"notes": ["Another cut of this face gives 0.7 J/m², as the mean of its two sides."]}, "run_times": {"this_property": ["The learned potential PET-OMat, first guess at the structure, which DFT may not use (5 atoms): 8 s on 4 vCPUs (AMD EPYC).", "The learned potential PET-OMat, screening and relaxations of candidate slabs, 3 runs (at most 112 atoms): from 27 s (1 face) to 1.7 min (12 faces) on 16 vCPUs (Intel Xeon), summing to 2.6 min.", "r²SCAN relaxation in a fixed cell, 5 runs (cell with vacuum): from 20 s (15 atoms, 64 k-points, 5 steps) to 1.9 min (25 atoms, 36 k-points, 6 steps) on 16 vCPUs (AMD EPYC), summing to 5.6 min.", "r²SCAN single point, 7 runs: from 14 s (15 atoms, 121 k-points, cell with vacuum) to 97 s (30 atoms, 54 k-points, cell with vacuum) on 16 vCPUs (AMD EPYC), summing to 6.8 min.", "r²SCAN single point, 3 runs (5 atoms): from 78 s (1,452 k-points) to 2.4 min (1,584 k-points) on 4 vCPUs (AMD EPYC), summing to 5.2 min.", "Together these used 4.4 vCPU-hours.", "These runs were for 5 cuts of its faces together."]}}